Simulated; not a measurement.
{"formula": "ScAlO3", "space_group": "Pnma", "property": "the elastic constants, and the bulk, shear and Young's moduli", "method": {"name": "small strains, starting from the crystal as relaxed in PBE+D3", "program": "our DFT code", "run_in": "PBE+D3", "as_run": ["Our DFT code strained the relaxed crystal, in PBE+D3."], "in_general": "The cell is strained slightly along each independent direction, its atoms are relaxed, and the elastic constants are read from the stresses, in the ground state's own method and magnetic order. The moduli are Hill's means for a dense polycrystal at 0 K. They say how a perfect crystal gives at first, and nothing of when it yields or breaks. Our DFT code, VASP or ABINIT gives the forces and stresses, and our own scripts fit the constants to them. Outside our DFT code they also relax the atoms, and they correct VASP's stress for its cutoff."}, "notes": ["Our DFT code strained the relaxed crystal, in PBE+D3."], "structure": {"cell": {"a": 5.232, "b": 7.229, "c": 4.933}, "sites": [["Sc", "4c", 0.0695, 0.25, 0.4781], ["Al", "4a", 0, 0, 0], ["O", "4c", 0.4548, 0.25, 0.6223], ["O", "8d", 0.1943, 0.5623, 0.6908]], "relaxed_in": "PBE+D3", "starting_structure": "a measured one from the Crystallography Open Database"}, "values": {"bulk_modulus_in_GPa": 215, "shear_modulus_in_GPa": 123, "Young's_modulus_in_GPa": 310}, "notes_on_the_results": {"notes": ["Elastic constants in GPa (atoms relaxed under strains of about 1%, x along a and y in the plane of a and b): C₁₁ = 435, C₁₂ = 149, C₁₃ = 133, C₂₂ = 304, C₂₃ = 131, C₃₃ = 386, C₄₄ = 119, C₅₅ = 113, C₆₆ = 156.", "A polycrystal, by Hill's mean: bulk modulus 215 GPa, shear modulus 123 GPa, Young's modulus 310 GPa, Poisson's ratio 0.26."]}, "run_times": {"this_calculation": ["Our DFT code, PBE+D3 relaxation in a fixed cell for the elastic constants, 6 runs (20 atoms, 96 k-points): from 6 s (4 steps) to 12 s (5 steps) on 16 vCPUs, summing to 53 s.", "Our DFT code, PBE+D3 relaxation in a fixed cell for the elastic constants (20 atoms, 96 k-points, 1 step): 5 s on 4 vCPUs (AMD EPYC).", "Together these used 14 vCPU-minutes."]}}